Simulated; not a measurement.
{"series": "Loss of OMe from Mg(OMe)Z as a radical, in the gas", "what_changes": "the ligand Z, which stays", "about": "These values are gathered from the members' own records, and the series may have further members that aren't given here. A pair of members is compared in the methods that have both. The methods disagree on it if two put it in opposite orders, each by more than any stated margin, and it's otherwise too close to tell if one is within that margin. Signs are counted likewise. A percentage is null where the mean size is within the margin. Agreement between methods doesn't show that they're right.", "quantities": [{"quantity": "the reaction's enthalpy at 298 K, in kJ/mol", "methods_and_checks": ["Single points, in Gaussian bases, on PBE0-D3(BJ) structures, with shared vibrational and spin–orbit terms. CCSD(T) is in a triple-zeta basis, with MP2's correction to quadruple zeta. A member may never have been made. The check that follows covers only the members that are marked as within it. On 36 measured main-group bond enthalpies (nearly all to H, halogens or alkyls, and none of them to Ga or In), ωB97M-V is off by a mean of 10 kJ/mol (3.1%), and passes the marks that were set beforehand."], "members": [{"member": "MgCp(OMe) (Z = Cp)", "ωB97M-V": 395.6, "PBE0-D3(BJ)": 365.7, "r²SCAN-D4": 367.1, "ωB97M(2)": 382.0, "CCSD(T)": 400.7}, {"member": "MgCl(OMe) (Z = Cl)", "ωB97M-V": 390.3, "PBE0-D3(BJ)": 361.3, "r²SCAN-D4": 363.1, "ωB97M(2)": 378.5, "CCSD(T)": 398.2}, {"member": "Mg(OMe)2 (Z = OMe, methoxo)", "ωB97M-V": 390.9, "PBE0-D3(BJ)": 360.8, "r²SCAN-D4": 361.1, "ωB97M(2)": 376.5, "CCSD(T)": 398.9}], "agreement": {"margin": 4.0, "all methods": {"on_each_member's_sign": {"agree": 3, "disagree": 0}, "on_each_pair's_order": {"agree": 0, "disagree": 0, "too_close_to_tell": 3}}, "PBE0-D3(BJ) against ωB97M-V": {"on_each_member's_sign": {"agree": 3, "disagree": 0}, "on_each_pair's_order": {"agree": 2, "disagree": 0, "too_close_to_tell": 1}, "mean_difference": -29.7, "mean_absolute_difference_as_percent_of_the_mean_size": 7.6, "mean_absolute_difference_in_changes_between_members_as_percent_of_their_mean_size": null}, "r²SCAN-D4 against ωB97M-V": {"on_each_member's_sign": {"agree": 3, "disagree": 0}, "on_each_pair's_order": {"agree": 1, "disagree": 0, "too_close_to_tell": 2}, "mean_difference": -28.5, "mean_absolute_difference_as_percent_of_the_mean_size": 7.3, "mean_absolute_difference_in_changes_between_members_as_percent_of_their_mean_size": null}, "ωB97M(2) against ωB97M-V": {"on_each_member's_sign": {"agree": 3, "disagree": 0}, "on_each_pair's_order": {"agree": 1, "disagree": 0, "too_close_to_tell": 2}, "mean_difference": -13.3, "mean_absolute_difference_as_percent_of_the_mean_size": 3.4, "mean_absolute_difference_in_changes_between_members_as_percent_of_their_mean_size": null}, "CCSD(T) against ωB97M-V": {"on_each_member's_sign": {"agree": 3, "disagree": 0}, "on_each_pair's_order": {"agree": 0, "disagree": 0, "too_close_to_tell": 3}, "mean_difference": 7.0, "mean_absolute_difference_as_percent_of_the_mean_size": 1.8, "mean_absolute_difference_in_changes_between_members_as_percent_of_their_mean_size": null}}}, {"quantity": "the length of the bond that breaks, in Å", "methods_and_checks": ["Relaxed in PBE0-D3(BJ), in the DFT code. On 33 measured gas-phase bond lengths, PBE0-D3(BJ) is off by a mean of 0.009 Å (0.5%), and passes the marks that were set beforehand."], "members": [{"member": "MgCp(OMe) (Z = Cp)", "PBE0-D3(BJ)": 1.764}, {"member": "MgCl(OMe) (Z = Cl)", "PBE0-D3(BJ)": 1.749}, {"member": "Mg(OMe)2 (Z = OMe, methoxo)", "PBE0-D3(BJ)": 1.756}]}]}